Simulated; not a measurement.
{"formula": "Zn3Sn", "space_group": "P-1", "property": "electric field gradients and quadrupole couplings", "method": {"name": "r²SCAN", "program": "dft", "known_error": "In our tests on 74 crystals, 83 quadrupole couplings of various elements lay typically 10% from the measured ones, and within 25% four times in five, though small ones can be far off."}, "notes": ["The gradients are for atoms at rest. Vzz is the tensor's principal value of largest size. A coupling is the size of eQVzz/h, for the isotope's tabulated quadrupole moment Q (Stone, IAEA, INDC(NDS)-0833, 2021). A site's number counts its element's sites in the structure's order.", "Spin–orbit coupling is left out, which can move the gradients at and beside Sn. In our tests it moved some heavy elements' by next to nothing, and Bi's in Bi₂Se₃ by over half.", "The remaining notes are on the crystal's structure and ground state.", "r²SCAN puts grey tin, the reference for Sn, about 0.1 eV per atom too far below white tin, the metal (against the real difference in Mehl et al., arXiv:2010.07168). So a metal's formation energy can be about 0.1 eV too high for each Sn atom, as our fit to measured intermetallics also finds, with a wide scatter. That changes its energy above the hull only where elemental Sn is a competing phase."], "caution": "Some of these results are doubtful; see the notes after them.", "structure": {"cell": {"a": 4.47, "b": 6.148, "c": 6.324, "alpha": 114.44, "beta": 108.42, "gamma": 93.45}, "sites": [["Zn", "2i", 0.2503, 0.36, 0.3046], ["Zn", "2i", 0.2242, 0.8281, 0.6392], ["Zn", "2i", 0.2883, 0.4345, 0.7714], ["Sn", "2i", 0.212, 0.8438, 0.1807]], "relaxed_in": "r²SCAN", "starting_structure": "a calculated one from the Materials Project"}, "values": {"sites": {"Zn1": {"Vzz_1e21_V_per_m2": -3.62, "asymmetry": 0.57, "Vzz_axis": "at 36° to its shortest bond (to Zn)", "isotope": "67Zn", "quadrupole_coupling_size_MHz": 10.7, "highest_NQR_line_MHz": 3.03}, "Zn2": {"Vzz_1e21_V_per_m2": -4.68, "asymmetry": 0.1, "Vzz_axis": "at 29° to its shortest bond (to Zn)", "isotope": "67Zn", "quadrupole_coupling_size_MHz": 13.8, "highest_NQR_line_MHz": 4.13}, "Zn3": {"Vzz_1e21_V_per_m2": 2.46, "asymmetry": 0.77, "Vzz_axis": "at 73° to its shortest bond (to Zn)", "isotope": "67Zn", "quadrupole_coupling_size_MHz": 7.26, "highest_NQR_line_MHz": 1.99}, "Sn": {"Vzz_1e21_V_per_m2": -10.4, "asymmetry": 0.43}}}, "ground_state": {"method": "r²SCAN", "program": "dft", "energy_above_hull_meV_per_atom": 120, "magnetic_order": "none"}, "notes_on_the_results": {"notes": ["At Sn, a coarser mesh of k-points may change the gradient by up to a quarter, or by 0.04 × 10²¹ V/m² where it is small.", "The remaining notes are on the crystal's structure and ground state.", "The crystal's relaxation moved far from the starting structure.", "Started from a learned potential's guess instead, DFT relaxes the crystal into another form, with space group P-1 and 18.98 Å³ per atom, which is 31 meV per atom lower.", "Another structure of this formula, one from the Materials Project in space group P-1 too but with its atoms arranged differently, lies 41 meV per atom below the crystal."]}, "run_times": {"this_property": ["r²SCAN single point with electric field gradients, 2 runs (8 atoms): 35 s (1,400 k-points) and 85 s (3,024 k-points) on 16 vCPUs (Intel Xeon)."]}}